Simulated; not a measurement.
{"formula": "AgPbSbS3", "space_group": "P2_1/c", "property": "refractive index and optical absorption", "method": {"name": "r²SCAN by independent particles, moved to HSE06's gap, without excitons, local fields, phonons or spin–orbit coupling", "program": "dft", "known_error": "In our tests on 54 crystals with direct gaps over 1.2 eV, it missed the refractive index measured below the gap by 3% on average, while Abbe numbers were about a quarter too high, and absorption near the edge was often only half the measured."}, "notes": ["Local fields, which are strong in a molecule or a molecular ion, would lower the index most along its bonds, and can halve the birefringence. If p, d or f levels of Pb and Sb form a band edge, spin–orbit coupling mixes them, which can brighten a weak or forbidden transition, though not one that parity forbids, and can shrink the spread between polarisations.", "The onsets share the error of HSE06's gap. In our tests on 56 compounds of Tl, Pb or Bi, HSE06 without spin–orbit coupling missed the measured gap by 0.5 eV on average, and was usually too wide.", "Coordinates of k are in the reciprocal axes of the conventional cell.", "The remaining notes are on the crystal's structure and ground state.", "r²SCAN puts Cu's and Ag's filled d levels too high, so such a compound's gap is typically 0.6 to 1.1 eV too narrow, and can close.", "With spin–orbit coupling a gap in r²SCAN is usually too narrow, so it needn't be nearer the real one than the gap without."], "caution": "Some of these results are doubtful; see the notes after them.", "values": {"refractive_index_at_long_wavelengths": 3.29, "electronic_permittivity": 10.9, "refractive_index_at_589_nm": 4.03, "refractive_index_at_589_nm_by_polarisation": {"at 18° from a": 3.82, "along b": 4.09, "at 21° from c": 4.19}, "birefringence_at_long_wavelengths": 0.136, "birefringence_at_589_nm": 0.371, "abbe_number": null, "onset_of_direct_absorption_at_1_per_μm_eV": 1.46, "onset_above_band_gap_eV": 0.16, "onset_of_direct_absorption_at_10_per_μm_eV": 2.06, "direct_absorption_at_589_nm_per_μm": 11, "efficiency_of_an_ideal_solar_cell_0.5_μm_thick_by_direct_absorption_percent": 26.7}, "structure": {"cell": {"a": 5.806, "b": 12.06, "c": 8.325, "beta": 92.16}, "sites": [["Ag", "4e", 0.2322, 0.078, 0.1308], ["Pb", "4e", 0.2609, 0.0817, 0.6483], ["Sb", "4e", 0.2639, 0.7477, 0.1089], ["S", "4e", 0.2294, 0.5934, 0.9049], ["S", "4e", 0.2443, 0.5879, 0.4337], ["S", "4e", 0.3022, 0.2186, 0.3631]], "relaxed_in": "r²SCAN", "starting_structure": "a calculated one from the Materials Project"}, "ground_state": {"method": "r²SCAN", "program": "dft", "energy_above_hull_meV_per_atom": 48, "magnetic_order": "none"}, "notes_on_the_results": {"notes": ["Every transition is moved up by 0.44 eV, which makes the least direct gap 1.43 eV, as in HSE06. The band gap in HSE06 is 1.30 eV, and without phonons nothing is absorbed between the two.", "The transition across r²SCAN's least direct gap, at a point near k = (0.5, 0.33, 0), is weak: its Kane energy 2|p|²/m is 0.42 eV, as a mean over polarisations. The first transition at that point whose mean Kane energy is 1 eV or more lies 0.89 eV higher.", "Some polarisation reaches 1 per μm at 1.43 eV, and at 1.75 eV all of them do, a spread of 0.31 eV. The first polarisation lies nearly perpendicular to the bc plane and the last at 15° from c, 77° apart.", "Up to 8 eV, the mean ε₂, smoothed by 0.1 eV, has a peak of 15 at 3.8 eV.", "Light of 589 nm lies above the direct gap, so the index there is the real part of a complex one, which we haven't tested and which can change fast with the wavelength. The mean index rises by 0.0640 from 656 to 486 nm, for an Abbe number of 47.4, which doesn't count, since the crystal absorbs at or near those wavelengths.", "Sunlight (AM1.5G) offers 35.7 mA/cm² above the band gap of 1.30 eV, of which a film 500 nm thick on a mirror, with no reflection at its front, absorbs 28.9 by direct transitions. With only the radiative loss of a perfect absorber with that gap, a film's efficiency would be 26.7%.", "Spin–orbit coupling, which is left out, narrows the least direct gap by 0.30 eV, and may move the onsets by as much. A solar cell's efficiency could be far from this one.", "The remaining notes are on the crystal's structure and ground state.", "Another structure of this formula, a measured one (COD 9011427) in space group P2_1/c too but with its atoms arranged differently, lies 41 meV per atom below the crystal.", "The ground state's band edges weren't searched for again with spin–orbit coupling, so its gap with that may be too wide."]}, "run_times": {"this_property": ["HSE06 single point with band energies (24 atoms, 24 k-points, bands at 5 k-points): 27 s on 32 vCPUs (AMD EPYC).", "HSE06 single point (24 atoms, 24 k-points): 21 s on 32 vCPUs (AMD EPYC).", "r²SCAN single point with independent-particle optics (24 atoms, 60 k-points, 30-point k-mesh for the optics, 239 bands, k·p interpolation between the k-points): 48 s on 16 vCPUs (AMD EPYC).", "r²SCAN single point with independent-particle optics (24 atoms, 60 k-points, 1 k-point for the optics, 36 empty bands): 30 s on 16 vCPUs (AMD EPYC).", "Together these used 46 vCPU-minutes."]}}